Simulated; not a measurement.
{"formula": "Rb2Li2SeS", "space_group": "P4mm", "property": "refractive index and optical absorption", "method": {"name": "r²SCAN+rVV10 by independent particles, moved to HSE06's gap, without excitons, local fields, phonons or spin–orbit coupling", "program": "dft", "known_error": "In our tests on 54 crystals with direct gaps over 1.2 eV, it missed the refractive index measured below the gap by 3% on average, while Abbe numbers were about a quarter too high, and absorption near the edge was often only half the measured."}, "notes": ["The onsets share the error of HSE06's gap. In our tests on 150 semiconductors to which it gave 1 to 4 eV, HSE06 missed the measured gap by 0.3 eV on average, and was up to about 1 eV too narrow in ionic ones.", "The remaining notes are on the crystal's structure and ground state.", "The gap in r²SCAN+rVV10 is typically 20 to 30% too narrow, by our tests."], "caution": "Some of these results are doubtful; see the notes after them.", "structure": {"cell": {"a": 4.478, "c": 7.331}, "sites": [["Rb", "1a", 0, 0, 0], ["Rb", "1b", 0.5, 0.5, 0.3136], ["Li", "2c", 0.5, 0, 0.6685], ["Se", "1a", 0, 0, 0.4816], ["S", "1b", 0.5, 0.5, 0.84]], "relaxed_in": "r²SCAN+rVV10", "starting_structure": "a calculated one from the Open Quantum Materials Database"}, "values": {"refractive_index_at_long_wavelengths": 1.95, "electronic_permittivity": 3.81, "refractive_index_at_589_nm": 2.02, "refractive_index_at_589_nm_by_polarisation": {"across c": 2.02, "along c": 2.03}, "birefringence_at_long_wavelengths": 0.008, "birefringence_at_589_nm": 0.01, "abbe_number": 18, "onset_of_direct_absorption_at_1_per_μm_eV": 3.72, "onset_above_band_gap_eV": 0.1, "onset_of_direct_absorption_at_10_per_μm_eV": 4.22, "direct_absorption_at_589_nm_per_μm": 0, "efficiency_of_an_ideal_solar_cell_0.5_μm_thick_by_direct_absorption_percent": 0.5}, "ground_state": {"method": "r²SCAN+rVV10", "program": "dft", "energy_above_hull_meV_per_atom": 5, "magnetic_order": "none"}, "notes_on_the_results": {"notes": ["Every transition is moved up by 0.45 eV, which makes the least direct gap 3.69 eV, as in HSE06. The band gap in HSE06 is 3.62 eV, and without phonons nothing is absorbed between the two.", "The transition across r²SCAN+rVV10's least direct gap, at Γ, is allowed: its Kane energy 2|p|²/m is 4.28 eV, as a mean over polarisations (6.4 across c and 0.00 along c). That is summed over the 2 transitions within about 0.03 eV of the lowest.", "Some polarisation reaches 1 per μm at 3.71 eV, and at 3.97 eV all of them do, a spread of 0.26 eV. By axis, it is first reached at 3.71 eV across c and 3.97 eV along c.", "Up to 11 eV, the mean ε₂, smoothed by 0.1 eV, has peaks of 5.3 at 5.5 eV and 8.9 at 6.9 eV.", "Spin–orbit coupling, which is left out, narrows the band gap by 0.08 eV, and may move the onsets by as much."]}, "run_times": {"this_property": ["HSE06 single point with band energies (6 atoms, 75 k-points, bands at 2 k-points): 10 s on 16 vCPUs (Intel Xeon).", "r²SCAN+rVV10 single point with independent-particle optics (6 atoms, 128 k-points, 51 bands, k·p interpolation between the k-points): 18 s on 4 vCPUs (Intel Xeon).", "r²SCAN+rVV10 single point with independent-particle optics (6 atoms, 128 k-points, 1 k-point for the optics, 13 empty bands): 15 s on 4 vCPUs (Intel Xeon).", "Together these used 4.9 vCPU-minutes."]}}